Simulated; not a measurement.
{"material": "amorphous SiO₂/largely crystalline HfO₂ with an oxide layer of 50% Ba and 50% Yb", "family": "dipole layers between amorphous silica and largely crystalline hafnia", "design": {"dopant": "Ba", "codopant": "Yb", "share": 50}, "added_cations_1e14_per_cm2": {"Ba": 3.63, "Yb": 3.63}, "method": "Learned potentials made this structure. NEP89 quenched the two films, and PET-MAD relaxed them, and then, with every mass set to 25 u, melted the middle of the stack at 5000 K, held it at 3200 K for 4.5 ps, cooled it to 1400 K in 9 ps and then to 100 K, and relaxed it. r²SCAN in VASP at 420 eV (PAW, Γ point, dipole correction) then relaxed it for up to 12 steps, towards 0.12 eV/Å. Atoms tagged 0 stayed where the potentials put them, and those tagged 2 moved as one body. A threshold shift is the vacuum step of a blank, which is the same stack with a layer of HfO₂, less this stack's. The learned potential is poor for open 4f shells, so it melted Lu in place of Yb, and only the DFT relaxation tells the two apart. There Yb is trivalent, with its 4f electrons held in the core, so their levels are left out of the gap. Our DFT code has no PAW file of Eu, Gd or Yb with 4f in the core, so VASP calculated these cells. The undoped ones are our DFT code's.", "check_against_measurements": "This method missed its check: for six elements, differences between mean shifts were 0.32 V off, where 0.25 was allowed and predicting no change gives 0.44. That supports a large change's direction, and not its size. The other quantities are unchecked. No measured shift was compared for Ba. No measured shift was compared for Yb.", "limits": "There is no silicon channel, gate metal or fixed charge, and the layer was put at the interface by hand. The potentials have no explicit long-range electrostatics. PET-MAD's energies favour large dipoles more than r²SCAN's do, so it probably exaggerates differences between layers. The slab's free faces can set its gap. The melt's height is fixed by an assumed volume for each oxide, which the added thickness mostly repeats.", "note": "This is one small glass. Its step scatters from glass to glass by 0.6 to 1.2 V, depending on the layer, so only the mean of many is a prediction. A state's shares are of its weight inside VASP's PAW spheres, and another division would give other shares.", "zero_of_the_shifts": "The blank only adds HfO₂ to HfO₂, which should shift nothing, yet its vacuum step lies 0.26 ± 0.05 V from that of the stack with no layer, for an unknown cause. So the zero of these shifts is unsure by about that much, and those from the blank were mostly more negative than the measured ones.", "threshold_shift_of_all_cells_V": {"mean": -0.922, "standard_error": 0.08, "cells": 127, "mean_from_the_stack_with_no_layer": -0.654}, "r2SCAN": {"vacuum_step_hafnia_less_silica_eV": 0.019, "slab_gap_eV": 4.083, "highest_filled_state_shares": {"O": 0.86, "Si": 0.0, "Hf": 0.04, "Yb": 0.1, "Ba": 0.0}, "lowest_empty_state_shares": {"O": 0.57, "Si": 0.33, "Hf": 0.05, "Yb": 0.03, "Ba": 0.02}, "threshold_shift_V": -0.792, "largest_force_left_eV_per_angstrom": 0.451, "dopants": {"Ba": {"effective_coordination_number": 6.2, "oxygen_bond_angstrom": 2.797, "share_of_its_oxygens_on_Si": 0.5, "share_of_its_oxygens_on_Hf": 0.61}, "Yb": {"effective_coordination_number": 5.36, "oxygen_bond_angstrom": 2.187, "share_of_its_oxygens_on_Si": 0.26, "share_of_its_oxygens_on_Hf": 0.74}}, "Si_O_Si_bridges": 44, "oxygens_on_one_Si": 8, "O_O_bonds": 0}, "structure_from_the_learned_potentials": {"cell_angstrom": [10.5, 10.5, 29.0], "elements": "O O O O O O Si O O O O Si O Si O O O O O O Si Si O O O Si O O Si Si O O Si O O O Si Si O O O Si O Si O Si O O O O O Si Si Si O O Si Si O Si O Si O Si O O O Si O O O Si O O O Hf O O O Hf Hf Hf O O O Hf Hf O O O O O O O O O O O Hf O O Hf O Hf O Hf O O Hf Hf O O Hf O O Hf Hf Hf O O O O O Hf Hf Hf O O O O O O Hf O O O Hf Hf O O Hf Hf O O O Yb O Ba Ba Yb O O Yb Ba Yb O O O O Ba O O", "tags": "100011010110110101000100011010111101001101001011100110001101101100100010121122221211212212122221111112212112212121122112222121111212211211122212111111111111111111", "positions_angstrom": [[10.48, 4.957, 12.897], [0.661, 9.747, 8.009], [6.392, 0.08, 5.745], [7.056, 6.276, 7.634], [8.994, 1.084, 11.506], [6.648, 4.528, 9.66], [3.548, 4.322, 8.256], [0.143, 9.619, 12.048], [1.014, 5.761, 5.387], [1.916, 8.893, 10.214], [5.748, 8.341, 12.764], [2.032, 4.522, 5.686], [3.959, 7.035, 11.55], [6.548, 9.518, 9.801], [0.21, 8.219, 5.892], [8.591, 2.188, 9.306], [8.786, 9.761, 6.734], [3.603, 5.389, 9.461], [6.623, 9.384, 8.159], [3.448, 2.837, 8.904], [7.683, 5.137, 8.565], [4.513, 8.59, 11.684], [4.848, 4.446, 7.287], [6.923, 8.059, 5.809], [3.56, 4.6, 5.034], [10.184, 6.4, 9.369], [4.958, 4.51, 11.565], [0.083, 6.417, 7.798], [1.605, 10.152, 9.257], [8.781, 2.547, 7.759], [7.55, 8.891, 10.958], [2.506, 4.883, 11.892], [0.713, 8.367, 11.18], [3.618, 9.765, 12.274], [0.452, 0.403, 5.631], [0.751, 1.693, 12.677], [10.4, 6.648, 6.188], [6.131, 1.59, 6.312], [0.666, 5.458, 10.251], [8.234, 7.734, 13.447], [1.228, 3.154, 5.237], [0.751, 1.642, 14.369], [7.602, 1.926, 6.871], [0.953, 1.858, 6.198], [10.14, 7.857, 10.083], [5.069, 4.354, 5.68], [8.705, 5.856, 9.567], [5.091, 8.957, 10.203], [6.954, 2.743, 11.466], [2.431, 1.623, 6.807], [10.278, 2.245, 7.252], [0.044, 0.694, 11.606], [7.791, 1.656, 10.601], [3.51, 1.493, 7.999], [5.62, 2.829, 5.36], [5.017, 1.381, 7.465], [7.332, 8.807, 12.628], [6.619, 4.357, 11.311], [8.871, 6.285, 5.702], [3.768, 5.52, 11.062], [0.873, 0.797, 10.191], [7.275, 6.494, 6.043], [7.297, 5.191, 12.452], [0.991, 5.558, 11.864], [2.263, 4.556, 7.298], [8.531, 4.134, 7.627], [6.655, 0.618, 10.116], [10.399, 9.663, 6.564], [6.222, 5.468, 5.288], [3.064, 0.186, 8.808], [1.172, 7.182, 12.152], [7.186, 9.444, 6.624], [2.375, 6.498, 18.108], [4.065, 10.119, 23.954], [4.085, 6.729, 20.172], [9.32, 7.308, 19.797], [9.302, 2.472, 21.952], [7.562, 7.679, 23.908], [7.567, 10.122, 23.957], [5.813, 3.72, 23.536], [5.866, 2.58, 19.848], [7.564, 1.062, 22.432], [5.158, 3.986, 16.928], [7.555, 1.295, 20.3], [4.063, 2.426, 23.904], [0.469, 3.723, 16.939], [4.068, 6.306, 22.431], [9.315, 10.442, 22.143], [2.734, 9.42, 19.276], [4.062, 4.87, 23.962], [10.327, 7.61, 15.054], [2.308, 2.466, 21.951], [0.568, 4.866, 23.966], [9.31, 7.72, 21.951], [5.817, 10.443, 22.139], [7.392, 3.781, 19.435], [9.353, 0.899, 18.427], [0.277, 8.614, 19.397], [2.242, 2.529, 19.805], [7.512, 6.402, 20.39], [0.228, 0.174, 14.715], [5.817, 8.971, 23.529], [5.81, 2.47, 21.948], [4.001, 5.182, 18.128], [7.563, 4.871, 23.966], [9.267, 2.519, 19.568], [4.082, 1.339, 20.261], [0.558, 2.424, 23.907], [9.312, 3.721, 23.541], [5.986, 7.572, 19.747], [5.816, 5.19, 22.147], [2.332, 1.492, 18.097], [7.564, 6.31, 22.436], [3.012, 7.02, 15.282], [1.416, 9.033, 16.812], [2.318, 8.968, 23.529], [0.568, 6.304, 22.434], [7.504, 10.372, 18.457], [4.417, 0.797, 16.249], [2.324, 7.715, 21.944], [7.557, 2.428, 23.909], [4.072, 7.677, 23.902], [9.316, 5.194, 22.154], [2.133, 7.632, 19.803], [4.064, 1.057, 22.429], [1.393, 7.107, 16.304], [4.011, 3.817, 19.555], [0.629, 1.312, 20.314], [0.571, 6.347, 20.387], [0.573, 7.674, 23.901], [6.068, 1.395, 18.255], [2.316, 5.188, 22.144], [9.315, 8.973, 23.534], [5.657, 9.214, 18.646], [8.912, 6.392, 18.082], [0.566, 10.115, 23.96], [7.614, 5.036, 17.647], [3.831, 2.644, 15.94], [5.835, 6.2, 18.191], [2.313, 10.44, 22.14], [0.564, 1.056, 22.434], [2.314, 3.72, 23.537], [0.622, 3.555, 19.072], [5.817, 7.719, 21.944], [0.194, 5.387, 16.099], [4.165, 0.183, 18.35], [7.907, 8.791, 19.596], [2.962, 9.598, 14.773], [7.155, 1.766, 15.25], [9.135, 9.312, 14.904], [9.021, 3.464, 17.622], [4.86, 3.015, 14.313], [9.215, 5.931, 14.304], [3.681, 2.046, 12.207], [0.851, 10.337, 18.413], [7.648, 5.189, 15.654], [7.93, 10.035, 16.54], [2.339, 1.883, 14.65], [7.611, 10.17, 13.474], [5.41, 5.722, 14.33], [10.424, 2.704, 15.254], [2.557, 4.015, 16.932]]}, "structure_after_r2SCAN": {"cell_angstrom": [10.5, 10.5, 29.0], "elements": "O O O O O O Si O O O O Si O Si O O O O O O Si Si O O O Si O O Si Si O O Si O O O Si Si O O O Si O Si O Si O O O O O Si Si Si O O Si Si O Si O Si O Si O O O Si O O O Si O O O Hf O O O Hf Hf Hf O O O Hf Hf O O O O O O O O O O O Hf O O Hf O Hf O Hf O O Hf Hf O O Hf O O Hf Hf Hf O O O O O Hf Hf Hf O O O O O O Hf O O O Hf Hf O O Hf Hf O O O Yb O Ba Ba Yb O O Yb Ba Yb O O O O Ba O O", "tags": "100011010110110101000100011010111101001101001011100110001101101100100010121122221211212212122221111112212112212121122112222121111212211211122212111111111111111111", "positions_angstrom": [[10.48, 4.741, 12.706], [0.661, 9.747, 8.009], [6.392, 0.08, 5.745], [7.056, 6.276, 7.634], [8.985, 0.988, 11.457], [6.651, 4.508, 9.646], [3.548, 4.322, 8.256], [0.113, 9.494, 11.974], [1.014, 5.761, 5.387], [1.923, 8.796, 10.145], [5.712, 8.344, 12.708], [2.032, 4.522, 5.686], [3.956, 6.995, 11.503], [6.54, 9.454, 9.787], [0.21, 8.219, 5.892], [8.583, 2.153, 9.292], [8.786, 9.761, 6.734], [3.651, 5.386, 9.448], [6.623, 9.384, 8.159], [3.448, 2.837, 8.904], [7.683, 5.137, 8.565], [4.491, 8.546, 11.612], [4.848, 4.446, 7.287], [6.923, 8.059, 5.809], [3.56, 4.6, 5.034], [10.2, 6.33, 9.354], [5.011, 4.502, 11.574], [0.083, 6.417, 7.798], [1.626, 10.1, 9.248], [8.781, 2.547, 7.759], [7.538, 8.771, 10.894], [2.547, 4.787, 11.834], [0.73, 8.261, 11.125], [3.544, 9.709, 12.145], [0.452, 0.403, 5.631], [0.763, 1.53, 12.627], [10.4, 6.648, 6.188], [6.131, 1.59, 6.312], [0.723, 5.362, 10.146], [8.171, 7.503, 13.327], [1.228, 3.154, 5.237], [0.827, 1.312, 14.279], [7.602, 1.926, 6.871], [0.953, 1.858, 6.198], [10.135, 7.782, 10.048], [5.069, 4.354, 5.68], [8.723, 5.798, 9.578], [5.075, 8.892, 10.133], [6.937, 2.675, 11.411], [2.431, 1.623, 6.807], [10.278, 2.245, 7.252], [0.025, 0.574, 11.558], [7.785, 1.586, 10.577], [3.51, 1.493, 7.999], [5.62, 2.829, 5.36], [5.017, 1.381, 7.465], [7.332, 8.664, 12.566], [6.647, 4.287, 11.293], [8.871, 6.285, 5.702], [3.804, 5.474, 11.057], [0.866, 0.72, 10.164], [7.275, 6.494, 6.043], [7.406, 5.047, 12.439], [1.026, 5.425, 11.769], [2.263, 4.556, 7.298], [8.531, 4.134, 7.627], [6.647, 0.547, 10.114], [10.399, 9.663, 6.564], [6.222, 5.468, 5.288], [3.064, 0.186, 8.808], [1.186, 7.05, 12.066], [7.186, 9.444, 6.624], [2.476, 6.096, 17.755], [4.164, 9.568, 23.57], [4.17, 6.187, 19.803], [9.426, 6.856, 19.46], [9.4, 1.922, 21.568], [7.66, 7.128, 23.524], [7.666, 9.571, 23.572], [5.911, 3.169, 23.152], [5.915, 2.111, 19.486], [7.662, 0.511, 22.047], [5.258, 3.406, 16.969], [7.642, 0.782, 19.958], [4.161, 1.875, 23.519], [0.538, 3.35, 16.75], [4.166, 5.755, 22.046], [9.413, 9.891, 21.758], [2.823, 8.926, 18.873], [4.16, 4.318, 23.578], [10.357, 7.193, 14.742], [2.406, 1.915, 21.567], [0.666, 4.315, 23.582], [9.408, 7.169, 21.566], [5.915, 9.892, 21.755], [7.476, 3.28, 19.202], [9.433, 0.462, 18.109], [0.365, 8.169, 19.085], [2.343, 2.039, 19.476], [7.613, 5.872, 19.984], [0.42, -0.198, 14.573], [5.915, 8.42, 23.144], [5.909, 1.919, 21.564], [4.059, 4.746, 18.012], [7.661, 4.32, 23.582], [9.343, 2.035, 19.29], [4.188, 0.814, 19.893], [0.656, 1.873, 23.522], [9.41, 3.17, 23.156], [6.105, 7.099, 19.415], [5.914, 4.64, 21.762], [2.465, 1.032, 17.737], [7.663, 5.758, 22.052], [3.048, 6.668, 14.924], [1.385, 8.571, 16.501], [2.417, 8.417, 23.145], [0.667, 5.752, 22.049], [7.604, 9.892, 18.225], [4.558, 0.401, 15.964], [2.422, 7.164, 21.56], [7.655, 1.877, 23.525], [4.17, 7.126, 23.518], [9.414, 4.643, 21.77], [2.195, 7.176, 19.446], [4.163, 0.506, 22.044], [1.427, 6.673, 15.944], [4.056, 3.343, 19.413], [0.756, 0.773, 19.958], [0.654, 5.86, 20.005], [0.671, 7.123, 23.516], [6.192, 0.886, 17.936], [2.414, 4.637, 21.759], [9.414, 8.422, 23.15], [5.772, 8.717, 18.309], [9.008, 5.999, 17.726], [0.664, 9.564, 23.575], [7.688, 4.618, 17.482], [3.902, 2.25, 15.854], [5.889, 5.771, 17.854], [2.411, 9.889, 21.756], [0.662, 0.505, 22.049], [2.412, 3.169, 23.152], [0.703, 3.061, 18.849], [5.916, 7.168, 21.56], [0.292, 4.965, 15.838], [4.283, -0.314, 18.03], [7.968, 8.302, 19.364], [3.068, 9.274, 14.626], [7.248, 1.486, 15.262], [9.275, 8.964, 14.734], [9.109, 3.082, 17.421], [4.849, 2.818, 14.243], [9.115, 5.59, 14.079], [3.654, 1.952, 12.159], [0.924, 9.912, 18.106], [7.653, 4.716, 15.501], [8.043, 9.557, 16.335], [2.399, 1.598, 14.558], [7.745, 9.989, 13.403], [5.381, 5.442, 14.361], [10.406, 2.292, 15.146], [2.641, 3.612, 16.824]]}, "run_times": ["melt and quench of 2 cells with the learned potential PET-MAD, 64 runs (162 atoms): 2,030 to 5,521 s each on 4 vCPUs (AMD EPYC, Intel Xeon).", "r²SCAN relaxation in VASP, 128 runs (162 atoms): 865 to 6,816 s each on 16 vCPUs (AMD EPYC, Intel Xeon).", "HSE06 single point in VASP, 4 runs (162 atoms): 1,138 to 2,024 s each on 16 vCPUs (AMD EPYC, Intel Xeon)."]}